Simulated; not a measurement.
{"material": "amorphous Sr₀.₇Hf₀.₃O₁.₃ on Si", "family": "amorphous insulators on silicon, germanium and other cubic channels", "design": {"channel": "Si", "host": "Sr", "guest": "Hf", "share": 0.3, "nitrogen": 0}, "what": "one periodic stack of amorphous Sr₀.₇Hf₀.₃O₁.₃ and Si(001), with two interfaces", "formula": "Hf14Sr33O77Si88", "method": "A stack is periodic, with two abrupt interfaces on Si(001), and has no native oxide, interlayer, hydrogen or fixed charge. The insulator has just enough extra anions to take the electrons of the faces' cut bonds. The insulator was melted and quenched between the faces by the learned potential PET-MAD, with every mass set to 25 u, under restraints that keep the channel whole, its back bonds free of anions, the anions apart and the film unpolarised. Then r²SCAN relaxed it for up to about eight steps at one k-point, with the channel's inner planes held, and lined up the two sides by the potentials at their atoms. The insulator's edges are medians over 6 cells of the glass alone, which PET-MAD quenched and r²SCAN relaxed. They are from PBE0 with 1/ε∞ of exact exchange, in one snapshot of PET-MAD's zero-point and 300 K vibrations. The channel's edges are HSE06's at r²SCAN's lattice, with the valence edge raised as spin–orbit coupling raises r²SCAN's. The code is our DFT code, but for the channel's lattice and spin–orbit shift and the glass's ε∞, which are VASP's.", "check_against_measurements": {"summary": "This method failed its check, against internal photoemission from one group on 12 channels and photoemission from seven groups on silicon. Between channels, a change in the insulator's conduction edge over the channel's valence edge was 0.68 eV off (root mean square), where 0.5 was allowed and predicting no change gives 0.70. A change of insulator was 0.69 eV off for electrons, against 0.64, and 0.87 for holes, against 0.92. Without silica, both were about twice as far off as predicting no change. Against internal photoemission, the conduction edges of insulators other than silica lay 0.5 eV too low on silicon, on average, and 0.5 eV too high on germanium. Barriers for holes were 0.7 eV too high on average, and Al₂O₃'s and HfO₂'s on silicon 0.9 to 2.3 eV too high. Nine of the alloy channels weren't compared, SiGe among them. The channel's gap, which the barrier for electrons subtracts, is unchecked, as are the density, the permittivity and the bonds.", "properties": {}}, "caveats": ["The potential feels no long-range field, and it sets where the ions near the interface end up, and so the interface's dipole. Melting eight pairs again in r²SCAN moved their mean barriers by up to 0.7 eV, and the standard errors leave that out.", "A stack has a gap if r²SCAN gives it over 0.3 eV at its one k-point. The others are averaged in, and the mean is unsound if they are the majority.", "By our own rule, a cell is partly crystallised if its cations' strongest Bragg peak is over half a perfect crystal's. Glassy ones have 0.15 to 0.4 of it, and some lie between.", "The hybrid's gaps of these glasses can miss those of real films by about 2 eV either way. Silica's is 9.9 eV against a measured 8.9 (Afanas'ev and Stesmans, 2000)."], "this_stack": {"electron_barrier_ev": 1.442, "hole_barrier_ev": 2.765, "r2scan_gap_at_one_k_point_ev": 1.172}, "mean_of_all_stacks": {"electron_barrier_ev": 1.361, "hole_barrier_ev": 2.845, "percent_with_a_gap": 100.0}, "partly_crystallised": false, "strongest_bragg_peak_of_the_cations": 0.313, "mean_atom_of_the_channel_faces": {"bonds_to_insulator_anions": 2.0, "bonds_to_insulator_cations": 0.0, "bonds_along_the_face": 0.0, "share_with_under_four_bonds": 0.0}, "largest_force_left_ev_angstrom": 0.093, "quench_ps": 13.8, "structure_from_learned_potential": {"lattice_angstrom": [[10.88, 0.0, 0.0], [0.0, 10.88, 0.0], [0.0, 0.0, 33.396]], "sites_fractional": [["Si", 0.972, 0.9823, 0.4091], ["Si", 0.2726, 0.258, 0.4043], ["Si", 0.9999, 0.4716, 0.4096], ["Si", 0.2678, 0.7852, 0.4125], ["Si", 0.5017, 0.9751, 0.4064], ["Si", 0.767, 0.2838, 0.4163], ["Si", 0.4693, 0.4847, 0.4101], ["Si", 0.7652, 0.7642, 0.4045], ["Si", 0.1266, 0.3645, 0.3651], ["Si", 0.3886, 0.1199, 0.3669], ["Si", 0.1262, 0.884, 0.3691], ["Si", 0.3651, 0.6302, 0.3703], ["Si", 0.6261, 0.3829, 0.3709], ["Si", 0.8656, 0.1319, 0.3717], ["Si", 0.6263, 0.8663, 0.3626], ["Si", 0.8857, 0.6187, 0.3695], ["Si", 0.9948, 0.2444, 0.3265], ["Si", 0.2525, 0.0033, 0.3265], ["Si", 0.0041, 0.751, 0.3277], ["Si", 0.2472, 0.5015, 0.3267], ["Si", 0.5069, 0.2535, 0.3272], ["Si", 0.7498, 0.0042, 0.3265], ["Si", 0.4942, 0.7434, 0.3256], ["Si", 0.7519, 0.5025, 0.3276], ["Si", 0.125, 0.125, 0.2851], ["Si", 0.375, 0.375, 0.2851], ["Si", 0.125, 0.625, 0.2851], ["Si", 0.375, 0.875, 0.2851], ["Si", 0.625, 0.125, 0.2851], ["Si", 0.875, 0.375, 0.2851], ["Si", 0.625, 0.625, 0.2851], ["Si", 0.875, 0.875, 0.2851], ["Si", 0.0, 0.0, 0.2443], ["Si", 0.25, 0.25, 0.2443], ["Si", 0.0, 0.5, 0.2443], ["Si", 0.25, 0.75, 0.2443], ["Si", 0.5, 0.0, 0.2443], ["Si", 0.75, 0.25, 0.2443], ["Si", 0.5, 0.5, 0.2443], ["Si", 0.75, 0.75, 0.2443], ["Si", 0.125, 0.375, 0.2036], ["Si", 0.375, 0.125, 0.2036], ["Si", 0.125, 0.875, 0.2036], ["Si", 0.375, 0.625, 0.2036], ["Si", 0.625, 0.375, 0.2036], ["Si", 0.875, 0.125, 0.2036], ["Si", 0.625, 0.875, 0.2036], ["Si", 0.875, 0.625, 0.2036], ["Si", 0.0, 0.25, 0.1629], ["Si", 0.25, 0.0, 0.1629], ["Si", 0.0, 0.75, 0.1629], ["Si", 0.25, 0.5, 0.1629], ["Si", 0.5, 0.25, 0.1629], ["Si", 0.75, 0.0, 0.1629], ["Si", 0.5, 0.75, 0.1629], ["Si", 0.75, 0.5, 0.1629], ["Si", 0.125, 0.125, 0.1222], ["Si", 0.375, 0.375, 0.1222], ["Si", 0.125, 0.625, 0.1222], ["Si", 0.375, 0.875, 0.1222], ["Si", 0.625, 0.125, 0.1222], ["Si", 0.875, 0.375, 0.1222], ["Si", 0.625, 0.625, 0.1222], ["Si", 0.875, 0.875, 0.1222], ["Si", 0.9995, 0.0047, 0.0799], ["Si", 0.2463, 0.2516, 0.0808], ["Si", 0.0046, 0.4973, 0.0803], ["Si", 0.2488, 0.7499, 0.0804], ["Si", 0.4992, 0.0027, 0.0829], ["Si", 0.7504, 0.2498, 0.081], ["Si", 0.5027, 0.5014, 0.0806], ["Si", 0.7489, 0.7468, 0.0824], ["Si", 0.1278, 0.3736, 0.0363], ["Si", 0.3783, 0.1302, 0.0421], ["Si", 0.1256, 0.8789, 0.039], ["Si", 0.3776, 0.6268, 0.0397], ["Si", 0.6326, 0.3781, 0.0395], ["Si", 0.8739, 0.131, 0.038], ["Si", 0.6191, 0.8722, 0.0442], ["Si", 0.8747, 0.622, 0.0416], ["Si", 0.9797, 0.2721, 0.9943], ["Si", 0.2756, 0.9886, 0.0016], ["Si", 0.975, 0.7691, 0.0026], ["Si", 0.2805, 0.4806, 0.9982], ["Si", 0.4894, 0.2688, 0.0012], ["Si", 0.7577, 0.9773, 0.0047], ["Si", 0.4808, 0.7758, 0.9997], ["Si", 0.771, 0.4871, 0.9971], ["Sr", 0.2082, 0.0123, 0.4756], ["O", 0.2443, 0.4971, 0.6768], ["O", 0.5131, 0.7449, 0.8038], ["O", 0.3073, 0.3573, 0.6095], ["Sr", 0.7204, 0.5212, 0.4732], ["O", 0.6047, 0.0624, 0.6535], ["O", 0.9144, 0.0611, 0.6308], ["O", 0.8384, 0.9628, 0.8841], ["O", 0.1268, 0.661, 0.8759], ["O", 0.2266, 0.2204, 0.8104], ["Sr", 0.7932, 0.1532, 0.9232], ["Hf", 0.9858, 0.2251, 0.618], ["O", 0.7659, 0.6577, 0.782], ["O", 0.4889, 0.5332, 0.8574], ["Sr", 0.1579, 0.8331, 0.9177], ["O", 0.713, 0.2178, 0.86], ["Hf", 0.2587, 0.1929, 0.5746], ["O", 0.2256, 0.2103, 0.4472], ["Sr", 0.3292, 0.8686, 0.5715], ["O", 0.0771, 0.5102, 0.4485], ["O", 0.7468, 0.3103, 0.683], ["O", 0.8287, 0.3121, 0.6011], ["O", 0.7868, 0.9638, 0.7997], ["Hf", 0.6311, 0.6204, 0.8276], ["O", 0.3479, 0.2241, 0.8902], ["Hf", 0.7972, 0.6568, 0.5628], ["O", 0.6387, 0.8599, 0.7289], ["O", 0.8919, 0.7921, 0.5338], ["O", 0.9003, 0.5729, 0.6077], ["O", 0.7193, 0.4474, 0.821], ["Sr", 0.8637, 0.2873, 0.5286], ["O", 0.4978, 0.9188, 0.5291], ["Hf", 0.0968, 0.8587, 0.7538], ["O", 0.9088, 0.8858, 0.7207], ["Sr", 0.7906, 0.0767, 0.6909], ["Sr", 0.5647, 0.2839, 0.6396], ["O", 0.3863, 0.8826, 0.4227], ["O", 0.7435, 0.0928, 0.5343], ["O", 0.1657, 0.1664, 0.632], ["Sr", 0.72, 0.4376, 0.7444], ["O", 0.8681, 0.8716, 0.4153], ["O", 0.2558, 0.5709, 0.5385], ["O", 0.4779, 0.0057, 0.7887], ["Sr", 0.6496, 0.96, 0.5852], ["O", 0.9321, 0.3458, 0.7761], ["O", 0.1016, 0.7321, 0.7116], ["Sr", 0.4989, 0.5328, 0.9308], ["O", 0.179, 0.2915, 0.7272], ["O", 0.8801, 0.386, 0.9843], ["O", 0.5785, 0.008, 0.4459], ["Sr", 0.1215, 0.2164, 0.8829], ["O", 0.4421, 0.6917, 0.7185], ["Hf", 0.0861, 0.2225, 0.7751], ["O", 0.8669, 0.8735, 0.9958], ["O", 0.3927, 0.0859, 0.6], ["Sr", 0.3913, 0.1742, 0.7483], ["O", 0.7133, 0.2712, 0.4614], ["Sr", 0.2772, 0.7305, 0.67], ["Sr", 0.6102, 0.7121, 0.6656], ["Hf", 0.9428, 0.9781, 0.8375], ["O", 0.5317, 0.2044, 0.9589], ["O", 0.4957, 0.5317, 0.4554], ["O", 0.4445, 0.8495, 0.6333], ["O", 0.2508, 0.049, 0.9568], ["Sr", 0.262, 0.4123, 0.484], ["Sr", 0.3509, 0.5013, 0.7425], ["Sr", 0.5181, 0.3205, 0.8362], ["O", 0.2664, 0.836, 0.7791], ["O", 0.435, 0.9748, 0.8883], ["O", 0.699, 0.7214, 0.8681], ["O", 0.3879, 0.2125, 0.6776], ["Sr", 0.0422, 0.5242, 0.9261], ["O", 0.3693, 0.2756, 0.5329], ["Hf", 0.2318, 0.3126, 0.6652], ["Sr", 0.1226, 0.5292, 0.5977], ["Sr", 0.2931, 0.0105, 0.8284], ["O", 0.5369, 0.7301, 0.9583], ["O", 0.6333, 0.4978, 0.629], ["O", 0.3732, 0.879, 0.9885], ["Sr", 0.9871, 0.5972, 0.8223], ["O", 0.1929, 0.0313, 0.5473], ["O", 0.999, 0.0161, 0.4555], ["Hf", 0.4312, 0.0222, 0.6562], ["O", 0.3943, 0.381, 0.987], ["Hf", 0.8048, 0.4515, 0.6444], ["O", 0.3682, 0.3722, 0.4175], ["O", 0.6313, 0.6218, 0.5365], ["Hf", 0.4567, 0.8483, 0.7535], ["O", 0.5071, 0.3605, 0.7651], ["O", 0.8807, 0.3859, 0.4248], ["O", 0.0301, 0.3658, 0.6548], ["Sr", 0.2966, 0.6532, 0.8292], ["O", 0.0017, 0.7237, 0.9573], ["Sr", 0.4458, 0.4869, 0.5646], ["O", 0.9588, 0.3948, 0.8701], ["O", 0.7074, 0.7321, 0.4482], ["Hf", 0.7894, 0.8291, 0.7611], ["Hf", 0.8452, 0.3156, 0.8332], ["O", 0.1304, 0.7671, 0.6119], ["O", 0.8787, 0.529, 0.5239], ["Sr", 0.0599, 0.6609, 0.5001], ["Sr", 0.5453, 0.1348, 0.5041], ["O", 0.2169, 0.7703, 0.4578], ["Sr", 0.7934, 0.9399, 0.485], ["O", 0.6991, 0.9979, 0.9613], ["O", 0.7188, 0.5441, 0.9564], ["O", 0.2459, 0.5352, 0.9551], ["Sr", 0.0487, 0.5036, 0.7209], ["O", 0.9655, 0.1619, 0.828], ["O", 0.3726, 0.9578, 0.7095], ["O", 0.1671, 0.5491, 0.7831], ["O", 0.0901, 0.0446, 0.7619], ["O", 0.1061, 0.9828, 0.8676], ["Sr", 0.7527, 0.7817, 0.933], ["Sr", 0.0103, 0.929, 0.5801], ["Sr", 0.5053, 0.7568, 0.4828], ["O", 0.8313, 0.5694, 0.6913], ["O", 0.7557, 0.7809, 0.6099], ["O", 0.0123, 0.2235, 0.9501], ["Sr", 0.6179, 0.9418, 0.8456], ["Hf", 0.4049, 0.1035, 0.9262], ["O", 0.9858, 0.8196, 0.7997], ["Sr", 0.938, 0.7507, 0.6586], ["O", 0.0691, 0.2605, 0.565]]}, "structure_after_r2scan": {"lattice_angstrom": [[10.88, 0.0, 0.0], [0.0, 10.88, 0.0], [0.0, 0.0, 33.396]], "sites_fractional": [["Si", 0.9716, 0.9817, 0.4083], ["Si", 0.2723, 0.2571, 0.4026], ["Si", 0.9989, 0.4701, 0.4079], ["Si", 0.2683, 0.7835, 0.4111], ["Si", 0.5021, 0.9732, 0.4051], ["Si", 0.7664, 0.2823, 0.4145], ["Si", 0.4692, 0.4829, 0.4092], ["Si", 0.7665, 0.7624, 0.4035], ["Si", 0.1265, 0.3637, 0.3639], ["Si", 0.3895, 0.1189, 0.3662], ["Si", 0.1263, 0.8836, 0.3685], ["Si", 0.3655, 0.6286, 0.3697], ["Si", 0.6256, 0.3819, 0.3702], ["Si", 0.8654, 0.1305, 0.371], ["Si", 0.6271, 0.8643, 0.3619], ["Si", 0.8863, 0.618, 0.3686], ["Si", 0.9941, 0.2435, 0.3259], ["Si", 0.2526, 0.003, 0.326], ["Si", 0.0036, 0.7511, 0.3271], ["Si", 0.2474, 0.501, 0.3261], ["Si", 0.5066, 0.2535, 0.3265], ["Si", 0.7498, 0.0031, 0.3261], ["Si", 0.4939, 0.7426, 0.3251], ["Si", 0.7517, 0.502, 0.327], ["Si", 0.125, 0.125, 0.2851], ["Si", 0.375, 0.375, 0.2851], ["Si", 0.125, 0.625, 0.2851], ["Si", 0.375, 0.875, 0.2851], ["Si", 0.625, 0.125, 0.2851], ["Si", 0.875, 0.375, 0.2851], ["Si", 0.625, 0.625, 0.2851], ["Si", 0.875, 0.875, 0.2851], ["Si", 0.0, 0.0, 0.2443], ["Si", 0.25, 0.25, 0.2443], ["Si", 0.0, 0.5, 0.2443], ["Si", 0.25, 0.75, 0.2443], ["Si", 0.5, 0.0, 0.2443], ["Si", 0.75, 0.25, 0.2443], ["Si", 0.5, 0.5, 0.2443], ["Si", 0.75, 0.75, 0.2443], ["Si", 0.125, 0.375, 0.2036], ["Si", 0.375, 0.125, 0.2036], ["Si", 0.125, 0.875, 0.2036], ["Si", 0.375, 0.625, 0.2036], ["Si", 0.625, 0.375, 0.2036], ["Si", 0.875, 0.125, 0.2036], ["Si", 0.625, 0.875, 0.2036], ["Si", 0.875, 0.625, 0.2036], ["Si", 0.0, 0.25, 0.1629], ["Si", 0.25, 0.0, 0.1629], ["Si", 0.0, 0.75, 0.1629], ["Si", 0.25, 0.5, 0.1629], ["Si", 0.5, 0.25, 0.1629], ["Si", 0.75, 0.0, 0.1629], ["Si", 0.5, 0.75, 0.1629], ["Si", 0.75, 0.5, 0.1629], ["Si", 0.125, 0.125, 0.1222], ["Si", 0.375, 0.375, 0.1222], ["Si", 0.125, 0.625, 0.1222], ["Si", 0.375, 0.875, 0.1222], ["Si", 0.625, 0.125, 0.1222], ["Si", 0.875, 0.375, 0.1222], ["Si", 0.625, 0.625, 0.1222], ["Si", 0.875, 0.875, 0.1222], ["Si", 0.9996, 0.0033, 0.0797], ["Si", 0.2472, 0.2507, 0.0805], ["Si", 0.0044, 0.4968, 0.0803], ["Si", 0.2489, 0.7497, 0.0804], ["Si", 0.4992, 0.0023, 0.0825], ["Si", 0.7507, 0.2493, 0.081], ["Si", 0.5027, 0.5004, 0.0808], ["Si", 0.7491, 0.7466, 0.0826], ["Si", 0.1272, 0.3727, 0.0362], ["Si", 0.378, 0.1285, 0.0409], ["Si", 0.1247, 0.8764, 0.0384], ["Si", 0.377, 0.6252, 0.0401], ["Si", 0.6315, 0.3765, 0.0395], ["Si", 0.8733, 0.1295, 0.0378], ["Si", 0.6194, 0.8707, 0.0442], ["Si", 0.8724, 0.6204, 0.0418], ["Si", 0.979, 0.2706, 0.9944], ["Si", 0.2754, 0.9843, 0.0008], ["Si", 0.9716, 0.7668, 0.0025], ["Si", 0.2796, 0.4808, 0.9982], ["Si", 0.4892, 0.2686, 0.0002], ["Si", 0.7564, 0.9763, 0.0044], ["Si", 0.4817, 0.7722, 0.0001], ["Si", 0.77, 0.485, 0.9969], ["Sr", 0.2087, 0.01, 0.473], ["O", 0.2473, 0.4929, 0.6759], ["O", 0.5129, 0.7399, 0.8032], ["O", 0.3049, 0.3543, 0.6075], ["Sr", 0.7214, 0.5171, 0.4723], ["O", 0.6098, 0.0627, 0.654], ["O", 0.9145, 0.0556, 0.6278], ["O", 0.8422, 0.9593, 0.8833], ["O", 0.1237, 0.6573, 0.8758], ["O", 0.2278, 0.2084, 0.8076], ["Sr", 0.7918, 0.1519, 0.9235], ["Hf", 0.9876, 0.2197, 0.6155], ["O", 0.7656, 0.6526, 0.7811], ["O", 0.4901, 0.5284, 0.8564], ["Sr", 0.1468, 0.831, 0.9182], ["O", 0.7157, 0.2106, 0.8584], ["Hf", 0.2619, 0.1882, 0.5733], ["O", 0.2218, 0.2086, 0.4451], ["Sr", 0.3445, 0.871, 0.5703], ["O", 0.0745, 0.5075, 0.4475], ["O", 0.7579, 0.3047, 0.6825], ["O", 0.8334, 0.3103, 0.5989], ["O", 0.7901, 0.9605, 0.7982], ["Hf", 0.632, 0.6166, 0.8271], ["O", 0.3466, 0.2064, 0.8889], ["Hf", 0.7984, 0.6531, 0.562], ["O", 0.6399, 0.8554, 0.7292], ["O", 0.8928, 0.7896, 0.5337], ["O", 0.9046, 0.5708, 0.6065], ["O", 0.7208, 0.4427, 0.8207], ["Sr", 0.8704, 0.2838, 0.5258], ["O", 0.5175, 0.9156, 0.5291], ["Hf", 0.0996, 0.8565, 0.7528], ["O", 0.908, 0.8775, 0.7187], ["Sr", 0.8005, 0.0733, 0.6904], ["Sr", 0.57, 0.2852, 0.6423], ["O", 0.3864, 0.8812, 0.4211], ["O", 0.7514, 0.0937, 0.5327], ["O", 0.1666, 0.161, 0.6302], ["Sr", 0.7258, 0.4343, 0.7439], ["O", 0.8686, 0.8704, 0.4143], ["O", 0.2522, 0.5624, 0.5361], ["O", 0.4814, 0.0031, 0.7885], ["Sr", 0.6668, 0.965, 0.5857], ["O", 0.9335, 0.342, 0.7754], ["O", 0.1074, 0.7312, 0.7106], ["Sr", 0.4981, 0.5294, 0.9308], ["O", 0.177, 0.2875, 0.7256], ["O", 0.8799, 0.385, 0.9841], ["O", 0.5781, 0.0055, 0.4449], ["Sr", 0.1216, 0.2092, 0.8828], ["O", 0.4429, 0.6904, 0.7179], ["Hf", 0.085, 0.2152, 0.7734], ["O", 0.8662, 0.8733, 0.9944], ["O", 0.3963, 0.0831, 0.5995], ["Sr", 0.3891, 0.1698, 0.7476], ["O", 0.7137, 0.269, 0.4599], ["Sr", 0.2809, 0.7284, 0.6687], ["Sr", 0.6125, 0.71, 0.6649], ["Hf", 0.9445, 0.9731, 0.8364], ["O", 0.533, 0.2093, 0.9571], ["O", 0.4978, 0.5302, 0.4544], ["O", 0.4502, 0.8482, 0.6334], ["O", 0.2494, 0.039, 0.955], ["Sr", 0.2561, 0.4053, 0.4825], ["Sr", 0.3543, 0.5001, 0.742], ["Sr", 0.522, 0.3159, 0.8349], ["O", 0.2674, 0.8379, 0.7791], ["O", 0.4485, 0.9703, 0.8896], ["O", 0.7008, 0.7179, 0.8673], ["O", 0.388, 0.2094, 0.6765], ["Sr", 0.0408, 0.5181, 0.9269], ["O", 0.3707, 0.2707, 0.5312], ["Hf", 0.2311, 0.3089, 0.6637], ["Sr", 0.1253, 0.5272, 0.5962], ["Sr", 0.3038, 0.0076, 0.8312], ["O", 0.5363, 0.726, 0.9583], ["O", 0.642, 0.4954, 0.6317], ["O", 0.3763, 0.877, 0.9887], ["Sr", 0.9881, 0.5924, 0.8223], ["O", 0.2028, 0.0257, 0.5451], ["O", 0.9986, 0.0154, 0.4547], ["Hf", 0.4368, 0.0209, 0.6557], ["O", 0.3928, 0.3804, 0.9866], ["Hf", 0.8151, 0.4469, 0.6439], ["O", 0.3673, 0.371, 0.4165], ["O", 0.6329, 0.615, 0.5356], ["Hf", 0.4586, 0.8464, 0.7532], ["O", 0.5102, 0.3558, 0.7634], ["O", 0.8796, 0.3847, 0.4228], ["O", 0.0324, 0.3617, 0.6522], ["Sr", 0.2971, 0.6522, 0.83], ["O", 0.9957, 0.718, 0.9572], ["Sr", 0.4425, 0.4793, 0.5611], ["O", 0.9599, 0.3881, 0.8696], ["O", 0.7099, 0.7286, 0.4473], ["Hf", 0.7922, 0.824, 0.7601], ["Hf", 0.8474, 0.3103, 0.8322], ["O", 0.1369, 0.7617, 0.6101], ["O", 0.8807, 0.527, 0.5229], ["Sr", 0.0614, 0.6585, 0.4987], ["Sr", 0.5513, 0.1324, 0.5027], ["O", 0.2179, 0.7682, 0.4565], ["Sr", 0.7935, 0.9359, 0.4846], ["O", 0.6959, 0.997, 0.961], ["O", 0.7177, 0.5399, 0.9558], ["O", 0.2456, 0.5351, 0.9548], ["Sr", 0.054, 0.5, 0.7206], ["O", 0.968, 0.1563, 0.8264], ["O", 0.3767, 0.9568, 0.709], ["O", 0.1705, 0.5473, 0.7832], ["O", 0.0824, 0.0421, 0.7559], ["O", 0.1088, 0.9776, 0.8656], ["Sr", 0.7487, 0.7764, 0.9335], ["Sr", 0.0205, 0.9254, 0.5776], ["Sr", 0.509, 0.7538, 0.4816], ["O", 0.845, 0.5629, 0.691], ["O", 0.7571, 0.7758, 0.6094], ["O", 0.0108, 0.2224, 0.9498], ["Sr", 0.6245, 0.9403, 0.8452], ["Hf", 0.4091, 0.0959, 0.9272], ["O", 0.9873, 0.8152, 0.7982], ["Sr", 0.9425, 0.747, 0.657], ["O", 0.0715, 0.25, 0.5624]]}, "definitions": "The barrier for holes is the channel's valence edge less the insulator's, and that for electrons is the insulator's conduction edge less the channel's. By our own rule, the glass's valence edge passes over one filled level for every 20 anions, which in oxides usually puts it 0.2 to 0.7 eV under the highest, and with nitrogen can put it further. Its conduction edge passes over up to as many empty levels that are spread over fewer than ten atoms.", "run_times": ["r²SCAN and HSE06 on the channel's crystal in our DFT code (8 atoms): 26 s on 16 vCPUs (Intel Xeon).", "melt, quench and vibrations of the glass with PET-MAD, 6 runs (99 atoms): 1,727 to 2,499 s each on 4 vCPUs (AMD EPYC).", "r²SCAN relaxation of the glass in our DFT code, 6 runs (99 atoms): 224 to 1,028 s each on 16 vCPUs (AMD EPYC, Intel Xeon).", "levels of the glass in our DFT code, once with HSE06 and twice with dielectric-dependent PBE0, 6 runs (99 atoms): 492 to 1,170 s each on 16 vCPUs (AMD EPYC, Intel Xeon).", "melt and quench of the insulator on the channel with PET-MAD, 10 runs (212 atoms): 420 to 1,665 s each on 16 vCPUs (AMD EPYC, Intel Xeon).", "r²SCAN relaxation of the stack in our DFT code, 10 runs (212 atoms): 144 to 443 s each on 16 vCPUs (AMD EPYC, Intel Xeon)."]}